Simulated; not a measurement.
{"series": "iPr-dad* → 2 CH3CH(CH3)NCH* (iPr-dad is 1,4-diisopropyl-1,4-diazabutadiene, C8H16N2), on the clean faces of conductors", "what_changes": "the face", "about": "These values are gathered from the members' own records, and the series may have further members that aren't given here. A pair of members is compared in the methods that have both. The methods disagree on it if two put it in opposite orders, each by more than any stated margin, and it's otherwise too close to tell if one is within that margin. Signs are counted likewise. A percentage is null where the mean size is within the margin. Agreement between methods doesn't show that they're right.", "quantities": [{"quantity": "the reaction's energy, in eV", "methods_and_checks": ["Plane-wave PAW DFT. rev-vdW-DF2 made the structures and vibrations, from starts that learned potentials proposed, and r²SCAN+rVV10, optB88-vdW and RPBE are single points on those structures. optB88-vdW is close kin to rev-vdW-DF2, so their agreement shows little, and RPBE has no dispersion, so it binds large fragments too weakly. A star marks what is adsorbed. Each fragment is alone in its cell on a clean face, where a film that grows is crowded and rough. Energies are electronic, with no zero-point energy unless they say so. Against 9 binding energies of H, O and small molecules on Ru, Rh and Ir, derived from measurements, the mean absolute error was 0.33 eV (29% of the mean size) in rev-vdW-DF2, 0.49 (43%) in r²SCAN+rVV10, 0.33 (29%) in optB88-vdW and 0.29 (25%) in RPBE. In rev-vdW-DF2, all of them were too strong. RPBE's error is mostly that of NH₃ and two alkanes, which it binds too weakly or not at all. In rev-vdW-DF2, 7 differences between them of over 0.2 eV (0.61 on average) were 25% off, and 100% had the right sign. So rev-vdW-DF2 missed our pass mark (0.2 eV and 25%, with differences under 50% off and 85% right in sign). Trends between faces are barely tested. No measured case had a halogen, a precursor or a large ligand, or was on Mo or a compound."], "members": [{"member": "CoAl(110)", "rev-vdW-DF2": -0.56, "r²SCAN+rVV10": -0.73, "optB88-vdW": -0.53, "RPBE": -0.71}, {"member": "CoSi₂(111)", "rev-vdW-DF2": -0.09, "r²SCAN+rVV10": -0.11, "optB88-vdW": -0.06, "RPBE": -0.63}, {"member": "Ni(111)", "rev-vdW-DF2": -0.11, "r²SCAN+rVV10": 0.08, "optB88-vdW": -0.09, "RPBE": -0.33}, {"member": "NiAl(100)", "rev-vdW-DF2": -0.91, "r²SCAN+rVV10": -0.91, "optB88-vdW": -0.98, "RPBE": -1.03}, {"member": "NiAl(110)", "rev-vdW-DF2": 0.06, "r²SCAN+rVV10": -0.18, "optB88-vdW": 0.16, "RPBE": 0.07}, {"member": "NiSi(111)", "note": "iPr-dad* moves an atom of the slab by 0.82 Å, so it doesn't simply lie on the face as that was cut.", "rev-vdW-DF2": -0.04, "r²SCAN+rVV10": -0.09, "optB88-vdW": -0.09, "RPBE": -0.28}], "agreement": {"margin": 0.05, "all methods but RPBE": {"on_each_member's_sign": {"agree": 3, "disagree": 2, "too_close_to_tell": 1}, "on_each_pair's_order": {"agree": 9, "disagree": 4, "too_close_to_tell": 2}}, "all methods": {"on_each_member's_sign": {"agree": 3, "disagree": 2, "too_close_to_tell": 1}, "on_each_pair's_order": {"agree": 9, "disagree": 4, "too_close_to_tell": 2}}, "r²SCAN+rVV10 against rev-vdW-DF2": {"on_each_member's_sign": {"agree": 3, "disagree": 2, "too_close_to_tell": 1}, "on_each_pair's_order": {"agree": 9, "disagree": 4, "too_close_to_tell": 2}, "mean_difference": -0.0483, "mean_absolute_difference_as_percent_of_the_mean_size": 37.9, "mean_absolute_difference_in_changes_between_members_as_percent_of_their_mean_size": 41.8}, "optB88-vdW against rev-vdW-DF2": {"on_each_member's_sign": {"agree": 5, "disagree": 0, "too_close_to_tell": 1}, "on_each_pair's_order": {"agree": 12, "disagree": 0, "too_close_to_tell": 3}, "mean_difference": 0.01, "mean_absolute_difference_as_percent_of_the_mean_size": 16.9, "mean_absolute_difference_in_changes_between_members_as_percent_of_their_mean_size": 17.1}, "RPBE against rev-vdW-DF2": {"on_each_member's_sign": {"agree": 5, "disagree": 0, "too_close_to_tell": 1}, "on_each_pair's_order": {"agree": 12, "disagree": 0, "too_close_to_tell": 3}, "mean_difference": -0.21, "mean_absolute_difference_as_percent_of_the_mean_size": 72.3, "mean_absolute_difference_in_changes_between_members_as_percent_of_their_mean_size": 49.5}}}, {"quantity": "the barrier, as the rise from the reactants to the highest of them, the top and the products, in eV", "methods_and_checks": ["Plane-wave PAW DFT. rev-vdW-DF2 made the structures and vibrations, from starts that learned potentials proposed, and r²SCAN+rVV10, optB88-vdW and RPBE are single points on those structures. optB88-vdW is close kin to rev-vdW-DF2, so their agreement shows little, and RPBE has no dispersion, so it binds large fragments too weakly. A star marks what is adsorbed. Each fragment is alone in its cell on a clean face, where a film that grows is crowded and rough. Energies are electronic, with no zero-point energy unless they say so. Against 15 barriers of small molecules on Ru, Rh, Ir and NiAl, derived from measurements (three are those of functionals that match molecular beams, one of them RPBE), the mean absolute error was 0.41 eV (46% of the mean size) in rev-vdW-DF2, 0.50 (55%) in r²SCAN+rVV10, 0.35 (39%) in optB88-vdW and 0.16 (18%) in RPBE. On average rev-vdW-DF2 put the 7 from the gas 0.56 eV (77%) too low, the 5 splittings on the surface 0.29 eV (31%) too low and the 3 recombinations 0.28 eV (22%) too high. In rev-vdW-DF2, 29 differences between them of over 0.2 eV (0.87 on average) were 58% off, and 86% had the right sign. So rev-vdW-DF2 missed our pass mark (0.2 eV and 25%, with differences under 50% off and 85% right in sign). RPBE met it. Trends between faces are barely tested. No measured case had a halogen, a precursor or a large ligand, or was on Mo or a silicide."], "members": [{"member": "CoAl(110)", "rev-vdW-DF2": 0.33, "r²SCAN+rVV10": 0.28, "optB88-vdW": 0.36, "RPBE": 0.34}, {"member": "CoSi₂(111)", "rev-vdW-DF2": 0.94, "r²SCAN+rVV10": 0.94, "optB88-vdW": 1.02, "RPBE": 0.78}, {"member": "Ni(111)", "rev-vdW-DF2": 0.45, "r²SCAN+rVV10": 0.59, "optB88-vdW": 0.51, "RPBE": 0.44}, {"member": "NiAl(100)", "rev-vdW-DF2": 0.81, "r²SCAN+rVV10": 0.87, "optB88-vdW": 0.78, "RPBE": 0.72}, {"member": "NiAl(110)", "rev-vdW-DF2": 0.8, "r²SCAN+rVV10": 0.71, "optB88-vdW": 0.85, "RPBE": 0.95}, {"member": "NiSi(111)", "note": "iPr-dad* moves an atom of the slab by 0.82 Å, so it doesn't simply lie on the face as that was cut. ", "rev-vdW-DF2": 0.69, "r²SCAN+rVV10": 0.79, "optB88-vdW": 0.6, "RPBE": 0.52}], "agreement": {"margin": 0.05, "all methods but RPBE": {"on_each_member's_sign": {"agree": 6, "disagree": 0}, "on_each_pair's_order": {"agree": 13, "disagree": 2}}, "all methods": {"on_each_member's_sign": {"agree": 6, "disagree": 0}, "on_each_pair's_order": {"agree": 12, "disagree": 3}}, "r²SCAN+rVV10 against rev-vdW-DF2": {"on_each_member's_sign": {"agree": 6, "disagree": 0}, "on_each_pair's_order": {"agree": 13, "disagree": 1, "too_close_to_tell": 1}, "mean_difference": 0.0267, "mean_absolute_difference_as_percent_of_the_mean_size": 10.9, "mean_absolute_difference_in_changes_between_members_as_percent_of_their_mean_size": 39.2}, "optB88-vdW against rev-vdW-DF2": {"on_each_member's_sign": {"agree": 6, "disagree": 0}, "on_each_pair's_order": {"agree": 14, "disagree": 0, "too_close_to_tell": 1}, "mean_difference": 0.0167, "mean_absolute_difference_as_percent_of_the_mean_size": 8.5, "mean_absolute_difference_in_changes_between_members_as_percent_of_their_mean_size": 26.9}, "RPBE against rev-vdW-DF2": {"on_each_member's_sign": {"agree": 6, "disagree": 0}, "on_each_pair's_order": {"agree": 13, "disagree": 1, "too_close_to_tell": 1}, "mean_difference": -0.045, "mean_absolute_difference_as_percent_of_the_mean_size": 14.7, "mean_absolute_difference_in_changes_between_members_as_percent_of_their_mean_size": 51.7}}}]}